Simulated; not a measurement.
{"formula": "Sr3Sb4S9", "space_group": "Pna2_1", "property": "relaxed structure and formation energy", "method": {"name": "r²SCAN+rVV10", "program": "dft"}, "notes": ["The values with spin–orbit coupling rest on a further run, with no atom moved. All the others leave it out.", "The hull is built from a list of measured and predicted phases of these elements, in the same method. Most of those were relaxed by a learned potential and then loosely by DFT, which in a few left the potential's cell as it was.", "A label such as Sr1 counts that element's sites, in the structure's order.", "The formation energy is relative to fcc Sr (ferromagnetic in r²SCAN+rVV10, unlike the real metal; the moments lower that metal by about 8 meV per Sr atom), rhombohedral Sb and orthorhombic S₈.", "Our list of phases has no other structure of this formula, so none was compared.", "The gap in r²SCAN+rVV10 is typically 20 to 30% too narrow, by our tests."], "values": {"formation_energy_eV_per_atom": -1.167, "energy_above_hull_meV_per_atom": 0, "cohesive_energy_eV_per_atom": 3.96, "band_gap_eV": 1.31, "gap_is_direct": true, "least_direct_gap_eV": 1.31, "density_g_per_cm3": 4.3, "volume_Å3_per_atom": 25.04, "magnetic_order": "none", "formation_energy_with_spin_orbit_eV_per_atom": -1.161, "band_gap_with_spin_orbit_eV": 1.26, "least_direct_gap_with_spin_orbit_eV": 1.26, "dimensions_of_bonding": 3, "is_polar": true, "nearest_neighbours_Å": {"Sb–S": 2.43, "Sr–S": 3.01}, "neighbours": {"Sr1, Sr2 and Sr3": "8 S at 3.01 to 3.27 Å", "Sb1 and Sb3": "5 S at 2.44 to 3.16 Å", "Sb2": "6 S (2 at 2.44 to 2.49, 2 at 2.84 and 2 at 3.26 to 3.27 Å, the nearest two 95° apart) and 1 Sb at 3.23 Å", "Sb4": "5 S (3 at 2.43 to 2.58 and 2 at 3.07 to 3.10 Å) [1 more S at 3.50 Å]", "S1, S2, S7 and S9": "1 Sb at 2.43 to 2.45 Å and 4 Sr at 3.01 to 3.27 Å", "S3": "4 Sb (1 at 2.48 and 3 at 2.87 to 3.16 Å) and 1 Sr at 3.13 Å", "S4": "2 Sb at 2.49 and 2.84 Å and 3 Sr (1 at 3.08, 1 at 3.13 and 1 at 3.18 Å)", "S5": "4 Sb at 2.58 to 3.27 Å and 2 Sr at 3.19 and 3.27 Å", "S6": "4 Sb (1 at 2.55, 1 at 2.65 and 2 at 3.07 Å, the nearest two 97° apart) and 1 Sr at 3.05 Å", "S8": "3 Sb (1 at 2.48, 1 at 2.74 and 1 at 3.26 Å) and 1 Sr at 3.05 Å"}, "shortest_distances_of_other_pairs_Å": {"Sr–Sb": 3.91}, "lowest_mixture_of_other_formulas": [{"formula": "Sr2Sb2S5", "space_group": "P2_1/c", "share_of_atoms": 0.562, "formation_energy_eV_per_atom": -1.311, "structure_is_by_analogy": true}, {"formula": "SrSb2S4", "space_group": "P2_1/c", "share_of_atoms": 0.438, "formation_energy_eV_per_atom": -0.966, "structure_is_by_analogy": true}], "energy_above_that_mixture_meV_per_atom": -7}, "measured": ["Measured at an unlisted temperature: a = 16.579 Å, b = 24.000 Å and c = 4.090 Å (Revue de Chimie Minerale 19, 179, 1982; COD 1529776). The relaxed volume is 1.5% smaller. In the measured cell, the relaxed fractional coordinates put the farthest atom 0.39 Å from its measured place.", "Measured: volume 25.43 Å³/atom (diffraction)."], "structure": {"cell": {"a": 16.401, "b": 24.094, "c": 4.055}, "sites": [["Sr", "4a", 0.0563, 0.2336, 0], ["Sr", "4a", 0.1231, 0.0543, -0.0083], ["Sr", "4a", 0.1732, 0.6742, 0.5197], ["Sb", "4a", 0.0326, 0.3924, 0.5785], ["Sb", "4a", 0.0914, 0.8938, 0.9256], ["Sb", "4a", 0.1636, 0.5084, 0.0545], ["Sb", "4a", 0.2473, 0.3223, 0.5957], ["S", "4a", 0.0385, 0.6966, 0.0142], ["S", "4a", 0.0495, 0.1377, 0.4754], ["S", "4a", 0.0614, 0.5693, 0.5011], ["S", "4a", 0.0629, 0.963, 0.4824], ["S", "4a", 0.1351, 0.8043, 0.5057], ["S", "4a", 0.136, 0.3478, 0.006], ["S", "4a", 0.2044, 0.2261, 0.5363], ["S", "4a", 0.2425, 0.4668, 0.5129], ["S", "4a", 0.248, 0.5915, 0.0114]], "relaxed_in": "r²SCAN+rVV10", "before_relaxation": {"source": "a measured one from the Crystallography Open Database", "space_group": "Pna2_1", "cell": {"a": 16.579, "b": 24, "c": 4.09}, "sites": [["Sr", "4a", 0.056, 0.2339, 0], ["Sr", "4a", 0.122, 0.054, 0.0099], ["Sr", "4a", 0.1745, 0.6735, 0.5133], ["Sb", "4a", 0.0283, 0.3942, 0.5128], ["Sb", "4a", 0.0886, 0.893, 0.9737], ["Sb", "4a", 0.168, 0.5061, 0.0092], ["Sb", "4a", 0.2442, 0.3214, 0.499], ["S", "4a", 0.0397, 0.6954, 0.0247], ["S", "4a", 0.0505, 0.1376, 0.5283], ["S", "4a", 0.0617, 0.5669, 0.5231], ["S", "4a", 0.0618, 0.9636, 0.5141], ["S", "4a", 0.1353, 0.8019, 0.5069], ["S", "4a", 0.1368, 0.3485, 0.0141], ["S", "4a", 0.2027, 0.2252, 0.4958], ["S", "4a", 0.2448, 0.4651, 0.5299], ["S", "4a", 0.2483, 0.5907, 0.0205]]}}, "notes_on_the_results": {"notes": ["DFT reaches this structure both by itself and after a learned potential has taken the relaxation's first steps. No distortion of lower symmetry was looked for, except any that an order of spins or orbitals brings, so the crystal may be unstable against one.", "Through their 8 S, Sr1 and Sr3 each share faces with 3 Sr, edges with 2 Sr and 6 Sb, and corners with 6 Sr and 2 Sb. Through its 8 S, Sr2 shares faces with 2 Sr and 1 Sb, edges with 4 Sr and 4 Sb, and corners with 4 Sr and 2 Sb. Through its 5 to 6 S, each Sb shares a face with 0 to 1 Sr, edges with 4 Sr and 3 to 4 Sb, and corners with 0 to 4 Sr and 4 Sb (Sb–S–Sb 117 to 173°).", "No moments survive from a start with parallel spins.", "The band gap is direct, at Γ."], "on_the_method": {"known_error": "On compounds with a large volume per atom in our tests, it missed measured formation enthalpies by 0.06 eV per atom and volumes by 1.7% on average. Its competing phases and elements may have used any of our builds. Put on one zero, their energies agreed within 0.13 meV per atom in nine of ten, but about one magnetic run in fifty ended in another state."}}, "run_times": {"relaxation_and_ground_state": ["The learned potential PET-MAD, first guess at the structure, which DFT may not use (64 atoms): 16 s on 4 vCPUs (AMD EPYC).", "r²SCAN+rVV10 single point, 4 runs (64 atoms): from 19 s (6 k-points) to 47 s (28 k-points) on 16 vCPUs (AMD EPYC), summing to 2.4 min.", "r²SCAN+rVV10 relaxation, 2 runs (64 atoms, 8 k-points): 83 s (12 steps) and 98 s (10 steps) on 16 vCPUs (AMD EPYC).", "r²SCAN+rVV10 single point with band energies, 3 runs (64 atoms, 8 k-points): from 40 s (bands at 8 k-points) to 86 s (bands at 21 k-points) on 16 vCPUs (AMD EPYC), summing to 3.1 min.", "r²SCAN+rVV10+SOC single point with band energies (64 atoms, 6 k-points, bands at 15 k-points): 3.7 min on 16 vCPUs (AMD EPYC).", "Together these used 3.3 vCPU-hours."]}}